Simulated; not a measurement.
{"material": "amorphous As₅Te₅₈Se₃₇", "nominal_atomic_percent": {"As": 5.0, "Se": 37.0, "Te": 58.0}, "how_its_cells_were_made": "A learned potential (a NEP) cooled 6 melts of about 100 atoms (starting temperature 1200 K) at 0.7 K/ps, under 0.3 GPa, and another, PET-MAD, annealed them. VASP, in r²SCAN+rVV10 without spin, then relaxed each glass's atoms and volume at 0 K. The melts were cooled under a load, which was chosen to bring six trial glasses near their measured densities. So fast a quench leaves more disorder than a real glass has, and the composition may really crystallise or unmix.", "cell": "Number 4 of 6. One cell's values scatter about the glass's.", "atoms_in_the_cell": {"As": 6, "Se": 37, "Te": 58}, "structure": {"method": "A learned potential's quench, last relaxed in r²SCAN+rVV10 by our DFT code.", "cubic_cell_side_angstrom": 15.02, "positions_angstrom": {"As": [[1.42, 8.78, 7.19], [1.84, 4.97, 8.54], [8.1, 13.26, 11.67], [13.05, 4.91, 7.9], [7.0, 14.34, 5.62], [11.94, 3.38, 4.24]], "Se": [[14.05, 8.8, 1.63], [14.14, 14.65, 8.78], [5.06, 13.72, 6.96], [2.87, 14.37, 10.96], [14.03, 6.63, 0.62], [9.51, 11.92, 10.23], [5.69, 14.68, 3.6], [3.46, 3.21, 8.38], [3.2, 7.3, 6.61], [6.19, 9.09, 3.28], [6.13, 10.19, 7.0], [14.82, 3.74, 9.07], [12.66, 10.19, 11.88], [0.6, 4.26, 12.58], [11.19, 2.91, 1.07], [5.04, 5.85, 2.18], [11.25, 8.97, 0.12], [9.59, 1.9, 12.42], [12.74, 2.91, 6.52], [1.79, 4.4, 14.7], [9.57, 3.78, 4.59], [11.43, 4.12, 9.51], [6.45, 13.12, 9.93], [7.19, 1.51, 6.69], [7.71, 4.96, 12.98], [5.15, 9.27, 14.52], [8.92, 8.68, 12.37], [12.55, 5.67, 4.04], [14.82, 13.35, 10.68], [4.19, 11.13, 0.69], [9.39, 12.1, 3.16], [1.76, 5.42, 6.17], [10.5, 13.5, 7.5], [6.8, 11.8, 13.12], [14.4, 7.53, 9.88], [8.52, 10.53, 6.89], [2.93, 10.59, 6.81]], "Te": [[13.01, 3.3, 14.23], [6.85, 7.28, 12.24], [5.02, 2.98, 4.87], [2.58, 6.11, 2.93], [12.1, 11.48, 0.66], [14.86, 0.01, 14.22], [8.72, 8.93, 0.16], [8.74, 8.74, 3.12], [3.47, 7.34, 14.55], [7.18, 5.5, 7.52], [1.29, 14.36, 2.41], [6.22, 0.63, 13.22], [11.22, 10.43, 4.68], [12.13, 1.35, 12.46], [2.69, 8.99, 3.37], [8.19, 0.15, 0.63], [3.8, 3.28, 10.96], [2.91, 11.77, 9.08], [12.82, 8.91, 6.78], [4.12, 3.48, 14.28], [10.02, 14.56, 3.0], [9.42, 8.82, 8.54], [7.38, 4.26, 9.96], [10.7, 6.22, 10.8], [13.14, 6.74, 11.91], [11.84, 14.48, 5.49], [1.7, 8.13, 12.63], [0.69, 12.44, 13.63], [10.38, 12.57, 13.92], [14.57, 5.09, 2.58], [13.73, 11.32, 7.81], [8.5, 1.66, 10.12], [4.71, 10.17, 10.43], [9.69, 2.17, 6.62], [7.94, 12.03, 0.43], [3.85, 0.63, 14.53], [3.48, 12.57, 13.62], [14.11, 0.9, 3.04], [7.57, 4.68, 0.5], [11.66, 0.17, 9.13], [1.25, 10.01, 1.23], [12.57, 14.58, 0.98], [5.82, 11.16, 4.68], [6.68, 1.72, 2.51], [2.77, 2.95, 3.2], [10.1, 5.2, 1.34], [3.27, 7.84, 10.39], [1.76, 13.2, 4.83], [0.73, 2.65, 5.06], [5.12, 0.34, 10.43], [14.68, 10.25, 10.26], [11.9, 12.56, 11.05], [0.05, 8.8, 4.93], [13.34, 12.24, 4.65], [1.47, 1.96, 11.71], [9.58, 6.64, 6.83], [6.12, 5.52, 4.46], [2.98, 0.13, 6.39]]}}, "density": {"method": "The volume that VASP's r²SCAN+rVV10 gave after the learned potential's quench.", "known_error": "It was about 4% under the measured density in 32 chalcogenide glasses and films.", "g_per_cm3": 5.28}, "thermal_conductivity": {"method": "Calculated by the harmonic theory of Allen and Feldman, in r²SCAN+rVV10 without spin, by our plane-wave PAW DFT code. That relaxed the cell's atoms again at its volume, to 0.003 eV/Å, and found its force constants by perturbation theory, at 300 eV and Γ. They were interpolated to 4×4×4 wavevectors, with the long-ranged forces of the Born charges. A mode's diffusivity sums its couplings to the others by the heat flux, and we gave that sum's delta function a Gaussian's standard deviation of 0.28 meV, which is four spacings of the lower half of the modes. The modes have Bose–Einstein statistics, and the structure is frozen at every temperature. Anharmonicity, the long free paths of sound waves, any electrons' heat and a film's interfaces are left out.", "known_error": "It usually reads low, and it failed its check on changes. For about 35 chalcogenide glasses and films at room temperature, it gave a median of about 0.75 of the measured value, and 0.6 to 1.15 for eight in ten. Most bulk selenides read about 0.7, as did Ge₂Sb₂Te₅, the best-measured film, while one laboratory's films and two Te-rich glasses mostly read high. It followed the changes among bulk Ge–Ga–Se glasses, but among like tellurides it did worse than assuming none. Other temperatures are unchecked, and many such glasses soften or crystallise below 600 K.", "at_300_k_w_per_m_k": 0.149, "along_x_y_and_z_at_300_k_w_per_m_k": [0.151, 0.128, 0.167], "by_temperature_w_per_m_k": {"100 K": 0.141, "150 K": 0.146, "200 K": 0.147, "250 K": 0.148, "300 K": 0.149, "400 K": 0.149, "500 K": 0.15, "600 K": 0.15}}, "dielectric_response": {"method": "Perturbation theory in r²SCAN+rVV10 by our DFT code, on one shifted k-point, with the ions' part from the harmonic modes at Γ. One soft mode can dominate that part in a cell.", "known_error": "These weren't checked against measurements, and defect levels in a quenched cell's gap can inflate them. In 99 chalcogenide cells the electronic constant was a median 6% above that of a method in VASP, and the static one 9%. In this cell, the program warned that the k-points may be too few for this response.", "electronic_dielectric_constant": 14.6, "static_dielectric_constant": 26.7, "mean_born_charges_e": {"As": 1.64, "Se": -1.15, "Te": 0.57}}, "run_times": ["r²SCAN+rVV10 relaxation, perturbation theory with a field and Allen–Feldman sums in our DFT code (101 atoms): 3,330 s on 16 vCPUs (AMD EPYC)."]}